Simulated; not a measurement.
{"formula": "KSi2BO6", "space_group": "P2_12_12_1", "property": "Bader charges", "method": {"name": "r²SCAN, with Bader's analysis of the density", "program": "our DFT code", "known_error": "In our tests on over 100 crystals, our DFT code's and VASP's mean charges of an element differed by 0.01 e in the median, and by about 0.3 e at most, in perchlorates, where our DFT code's match a calculation with all the electrons."}, "notes": ["A Bader charge is not an oxidation state: in a salt it's usually smaller, and in an alloy it also counts how the atoms share the space.", "Our own script averages the atoms' charges, and gives any maximum of the density on a bond between two like atoms of a non-metal or metalloid to those atoms.", "The remaining notes are on the crystal's structure and ground state.", "The gap in r²SCAN is typically 20 to 30% too narrow, by our tests."], "values": {"mean_charges_e": {"K": 0.89, "Si": 3.34, "B": 2.46, "O": -1.67}, "mean_basin_volumes_Å3": {"K": 19.3, "Si": 2.7, "B": 1.1, "O": 16.0}}, "structure": {"cell": {"a": 4.705, "b": 9.96, "c": 10.445}, "sites": [["K", "4a", 0.2004, 0.0332, 0.3112], ["Si", "4a", 0.2134, 0.3915, 0.4349], ["Si", "4a", 0.2339, 0.3016, 0.9244], ["B", "4a", 0.2101, 0.2315, 0.6572], ["O", "4a", 0.0136, 0.3043, 0.3408], ["O", "4a", 0.0245, 0.8046, 0.472], ["O", "4a", 0.0454, 0.12, 0.6035], ["O", "4a", 0.1117, 0.255, 0.7891], ["O", "4a", 0.1234, 0.5502, 0.4197], ["O", "4a", 0.1663, 0.357, 0.5851]], "relaxed_in": "r²SCAN", "starting_structure": "a measured one from the Crystallography Open Database"}, "ground_state": {"method": "r²SCAN", "program": "our DFT code", "energy_above_hull_meV_per_atom": 0, "magnetic_order": "none"}, "run_times": {"this_property": ["Our DFT code, r²SCAN single point with Bader charges (40 atoms, 84 k-points): 29 s on 16 vCPUs (AMD EPYC)."]}}